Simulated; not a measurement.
{"material": "amorphous Y₀.₇P₀.₃O₁.₁N₀.₄₇ on Si", "family": "amorphous insulators on silicon, germanium and other cubic channels", "design": {"channel": "Si", "host": "Y", "guest": "P", "share": 0.3, "nitrogen": 0.3}, "what": "one periodic stack of amorphous Y₀.₇P₀.₃O₁.₁N₀.₄₇ and Si(001), with two interfaces", "formula": "Y32N26O60P14Si88", "method": "A stack is periodic, with two abrupt interfaces on Si(001), and has no native oxide, interlayer, hydrogen or fixed charge. The insulator has just enough extra anions to take the electrons of the faces' cut bonds. The insulator was melted and quenched between the faces by the learned potential PET-MAD, with every mass set to 25 u, under restraints that keep the channel whole, its back bonds free of anions, the anions apart and the film unpolarised. Then r²SCAN relaxed it for up to about eight steps at one k-point, with the channel's inner planes held, and lined up the two sides by the potentials at their atoms. The insulator's edges are medians over 6 cells of the glass alone, which PET-MAD quenched and r²SCAN relaxed. They are from PBE0 with 1/ε∞ of exact exchange, in one snapshot of PET-MAD's zero-point and 300 K vibrations. The channel's edges are HSE06's at r²SCAN's lattice, with the valence edge raised as spin–orbit coupling raises r²SCAN's. The code is our DFT code, but for the channel's lattice and spin–orbit shift and the glass's ε∞, which are VASP's.", "check_against_measurements": {"summary": "This method failed its check, against internal photoemission from one group on 12 channels and photoemission from seven groups on silicon. Between channels, a change in the insulator's conduction edge over the channel's valence edge was 0.68 eV off (root mean square), where 0.5 was allowed and predicting no change gives 0.70. A change of insulator was 0.69 eV off for electrons, against 0.64, and 0.87 for holes, against 0.92. Without silica, both were about twice as far off as predicting no change. Against internal photoemission, the conduction edges of insulators other than silica lay 0.5 eV too low on silicon, on average, and 0.5 eV too high on germanium. Barriers for holes were 0.7 eV too high on average, and Al₂O₃'s and HfO₂'s on silicon 0.9 to 2.3 eV too high. Nine of the alloy channels weren't compared, SiGe among them. The channel's gap, which the barrier for electrons subtracts, is unchecked, as are the density, the permittivity and the bonds.", "properties": {}}, "caveats": ["The potential feels no long-range field, and it sets where the ions near the interface end up, and so the interface's dipole. Melting eight pairs again in r²SCAN moved their mean barriers by up to 0.7 eV, and the standard errors leave that out.", "A stack has a gap if r²SCAN gives it over 0.3 eV at its one k-point. The others are averaged in, and the mean is unsound if they are the majority.", "By our own rule, a cell is partly crystallised if its cations' strongest Bragg peak is over half a perfect crystal's. Glassy ones have 0.15 to 0.4 of it, and some lie between.", "The hybrid's gaps of these glasses can miss those of real films by about 2 eV either way. Silica's is 9.9 eV against a measured 8.9 (Afanas'ev and Stesmans, 2000)."], "against_photoemission": "This very pair wasn't compared. In the check's Y₂O₃ on Si, the insulator's conduction edge over the channel's valence edge is 0.13 eV below the median of 2 series of measurements (whose values span 0.4 eV), and the barrier for holes is 0.14 eV below the median of 2 series of measurements (whose values span 0.8 eV). Nitrogen moves the valence edge, and this design may miss by another amount.", "this_stack": {"electron_barrier_ev": 1.97, "hole_barrier_ev": 2.202, "r2scan_gap_at_one_k_point_ev": 1.066}, "mean_of_all_stacks": {"electron_barrier_ev": null, "hole_barrier_ev": null, "percent_with_a_gap": 30.0}, "partly_crystallised": false, "strongest_bragg_peak_of_the_cations": 0.2, "mean_atom_of_the_channel_faces": {"bonds_to_insulator_anions": 2.0, "bonds_to_insulator_cations": 0.062, "bonds_along_the_face": 0.0, "share_with_under_four_bonds": 0.0}, "largest_force_left_ev_angstrom": 0.209, "quench_ps": 13.8, "structure_from_learned_potential": {"lattice_angstrom": [[10.88, 0.0, 0.0], [0.0, 10.88, 0.0], [0.0, 0.0, 31.307]], "sites_fractional": [["Si", 0.0088, 0.0148, 0.4346], ["Si", 0.2102, 0.2346, 0.4329], ["Si", 0.9931, 0.4843, 0.4236], ["Si", 0.273, 0.7855, 0.4413], ["Si", 0.49, 0.9851, 0.4368], ["Si", 0.7714, 0.2843, 0.4313], ["Si", 0.5123, 0.5188, 0.4337], ["Si", 0.7156, 0.7276, 0.4356], ["Si", 0.1241, 0.3683, 0.3831], ["Si", 0.3745, 0.1289, 0.3954], ["Si", 0.1287, 0.8789, 0.3928], ["Si", 0.3696, 0.6332, 0.3939], ["Si", 0.6218, 0.3814, 0.3899], ["Si", 0.8686, 0.1246, 0.3925], ["Si", 0.6194, 0.8733, 0.3912], ["Si", 0.8708, 0.6331, 0.3907], ["Si", 0.9922, 0.243, 0.3454], ["Si", 0.2523, 0.0034, 0.3488], ["Si", 0.0021, 0.7552, 0.3484], ["Si", 0.2544, 0.5036, 0.3474], ["Si", 0.4972, 0.2503, 0.3488], ["Si", 0.7477, 0.9976, 0.3486], ["Si", 0.4964, 0.7488, 0.3476], ["Si", 0.7507, 0.5031, 0.3469], ["Si", 0.125, 0.125, 0.3041], ["Si", 0.375, 0.375, 0.3041], ["Si", 0.125, 0.625, 0.3041], ["Si", 0.375, 0.875, 0.3041], ["Si", 0.625, 0.125, 0.3041], ["Si", 0.875, 0.375, 0.3041], ["Si", 0.625, 0.625, 0.3041], ["Si", 0.875, 0.875, 0.3041], ["Si", 0.0, 0.0, 0.2606], ["Si", 0.25, 0.25, 0.2606], ["Si", 0.0, 0.5, 0.2606], ["Si", 0.25, 0.75, 0.2606], ["Si", 0.5, 0.0, 0.2606], ["Si", 0.75, 0.25, 0.2606], ["Si", 0.5, 0.5, 0.2606], ["Si", 0.75, 0.75, 0.2606], ["Si", 0.125, 0.375, 0.2172], ["Si", 0.375, 0.125, 0.2172], ["Si", 0.125, 0.875, 0.2172], ["Si", 0.375, 0.625, 0.2172], ["Si", 0.625, 0.375, 0.2172], ["Si", 0.875, 0.125, 0.2172], ["Si", 0.625, 0.875, 0.2172], ["Si", 0.875, 0.625, 0.2172], ["Si", 0.0, 0.25, 0.1738], ["Si", 0.25, 0.0, 0.1738], ["Si", 0.0, 0.75, 0.1738], ["Si", 0.25, 0.5, 0.1738], ["Si", 0.5, 0.25, 0.1738], ["Si", 0.75, 0.0, 0.1738], ["Si", 0.5, 0.75, 0.1738], ["Si", 0.75, 0.5, 0.1738], ["Si", 0.125, 0.125, 0.1303], ["Si", 0.375, 0.375, 0.1303], ["Si", 0.125, 0.625, 0.1303], ["Si", 0.375, 0.875, 0.1303], ["Si", 0.625, 0.125, 0.1303], ["Si", 0.875, 0.375, 0.1303], ["Si", 0.625, 0.625, 0.1303], ["Si", 0.875, 0.875, 0.1303], ["Si", 0.0042, 0.0025, 0.0849], ["Si", 0.2535, 0.2424, 0.0856], ["Si", 0.0092, 0.4929, 0.0863], ["Si", 0.2529, 0.745, 0.0861], ["Si", 0.5071, 0.9932, 0.0855], ["Si", 0.7487, 0.251, 0.0863], ["Si", 0.5072, 0.498, 0.0855], ["Si", 0.7502, 0.748, 0.0864], ["Si", 0.1273, 0.3621, 0.0402], ["Si", 0.3811, 0.114, 0.0424], ["Si", 0.138, 0.8771, 0.0423], ["Si", 0.3808, 0.6193, 0.0415], ["Si", 0.6378, 0.3821, 0.0397], ["Si", 0.8746, 0.1319, 0.0419], ["Si", 0.6301, 0.8684, 0.0387], ["Si", 0.8836, 0.6235, 0.0469], ["Si", 0.9667, 0.2704, 0.9905], ["Si", 0.2757, 0.977, 0.9914], ["Si", 0.9915, 0.7633, 0.004], ["Si", 0.2868, 0.4616, 0.0004], ["Si", 0.4983, 0.2554, 0.002], ["Si", 0.7815, 0.9785, 0.9982], ["Si", 0.4791, 0.7635, 0.9961], ["Si", 0.7912, 0.4941, 0.9965], ["Y", 0.6891, 0.6558, 0.537], ["Y", 0.7491, 0.9857, 0.5212], ["P", 0.6929, 0.3554, 0.7372], ["N", 0.904, 0.499, 0.8719], ["N", 0.1861, 0.4005, 0.6357], ["O", 0.6139, 0.6218, 0.4528], ["O", 0.4754, 0.0908, 0.8616], ["O", 0.5845, 0.0312, 0.7798], ["O", 0.7379, 0.2869, 0.4849], ["O", 0.7645, 0.0202, 0.949], ["N", 0.9023, 0.4051, 0.9739], ["N", 0.1459, 0.1858, 0.6686], ["N", 0.1486, 0.0126, 0.7286], ["P", 0.074, 0.1133, 0.7035], ["P", 0.8553, 0.3879, 0.4974], ["P", 0.2743, 0.9385, 0.712], ["Y", 0.0969, 0.4617, 0.8288], ["N", 0.3811, 0.8907, 0.457], ["O", 0.2865, 0.5981, 0.6188], ["O", 0.2891, 0.4641, 0.8226], ["Y", 0.9318, 0.2749, 0.8824], ["N", 0.9243, 0.8254, 0.8774], ["Y", 0.7848, 0.1988, 0.6639], ["O", 0.7331, 0.2398, 0.8612], ["Y", 0.6645, 0.4328, 0.8359], ["O", 0.0644, 0.6649, 0.7923], ["O", 0.2343, 0.8001, 0.7061], ["O", 0.4417, 0.4498, 0.4727], ["Y", 0.5491, 0.6232, 0.7191], ["O", 0.0964, 0.9891, 0.5411], ["N", 0.2115, 0.0315, 0.9471], ["O", 0.7447, 0.6801, 0.7104], ["N", 0.5886, 0.5249, 0.8969], ["O", 0.405, 0.2519, 0.7126], ["P", 0.1761, 0.5197, 0.605], ["Y", 0.7409, 0.874, 0.6254], ["Y", 0.3838, 0.3867, 0.6647], ["O", 0.1109, 0.1251, 0.4521], ["O", 0.7641, 0.7804, 0.4819], ["O", 0.9059, 0.7523, 0.6397], ["O", 0.7493, 0.9866, 0.854], ["Y", 0.1671, 0.6039, 0.734], ["N", 0.716, 0.6527, 0.8157], ["O", 0.9001, 0.8815, 0.9894], ["N", 0.5816, 0.4387, 0.7491], ["O", 0.4851, 0.2542, 0.6164], ["Y", 0.3014, 0.7985, 0.6338], ["O", 0.0892, 0.2259, 0.5924], ["N", 0.6404, 0.0325, 0.6551], ["O", 0.373, 0.3378, 0.9884], ["O", 0.0117, 0.2717, 0.8082], ["P", 0.592, 0.2686, 0.5828], ["Y", 0.2906, 0.9206, 0.5236], ["O", 0.9612, 0.3317, 0.6492], ["N", 0.8841, 0.9963, 0.5833], ["N", 0.8889, 0.3839, 0.4444], ["N", 0.1014, 0.8522, 0.609], ["O", 0.7136, 0.2934, 0.6041], ["O", 0.1173, 0.3552, 0.8906], ["O", 0.3647, 0.9531, 0.7494], ["O", 0.9006, 0.9179, 0.7991], ["N", 0.3743, 0.2921, 0.8905], ["Y", 0.5117, 0.0801, 0.7173], ["O", 0.9712, 0.5664, 0.7209], ["O", 0.705, 0.6421, 0.6129], ["N", 0.9784, 0.0574, 0.8619], ["O", 0.506, 0.2909, 0.8209], ["O", 0.0703, 0.5445, 0.4632], ["O", 0.245, 0.4895, 0.9514], ["Y", 0.4708, 0.0441, 0.6146], ["Y", 0.4705, 0.2307, 0.4999], ["Y", 0.3774, 0.3791, 0.7695], ["O", 0.3579, 0.5328, 0.7154], ["O", 0.1531, 0.4157, 0.7533], ["Y", 0.6401, 0.1141, 0.906], ["O", 0.9399, 0.9435, 0.4734], ["Y", 0.3648, 0.5062, 0.8834], ["O", 0.5352, 0.7844, 0.8514], ["N", 0.0489, 0.5931, 0.614], ["N", 0.0051, 0.1905, 0.9465], ["N", 0.3464, 0.9801, 0.6699], ["O", 0.1896, 0.4829, 0.5572], ["N", 0.7318, 0.5943, 0.9599], ["O", 0.3216, 0.1237, 0.5255], ["O", 0.3828, 0.8714, 0.9824], ["O", 0.525, 0.7511, 0.7741], ["O", 0.2302, 0.9214, 0.8273], ["Y", 0.9676, 0.3507, 0.7418], ["O", 0.5168, 0.6973, 0.9508], ["P", 0.0062, 0.9238, 0.573], ["Y", 0.0503, 0.527, 0.9287], ["O", 0.0357, 0.7096, 0.9587], ["P", 0.5623, 0.6234, 0.6192], ["P", 0.0893, 0.2867, 0.636], ["O", 0.2357, 0.3136, 0.4771], ["Y", 0.986, 0.7234, 0.4886], ["N", 0.2052, 0.7387, 0.4885], ["P", 0.4116, 0.2187, 0.8503], ["Y", 0.2528, 0.5273, 0.4937], ["Y", 0.8633, 0.7065, 0.7679], ["P", 0.5898, 0.5567, 0.9472], ["O", 0.3087, 0.1828, 0.8163], ["O", 0.9502, 0.3052, 0.5189], ["N", 0.7802, 0.388, 0.6985], ["N", 0.9598, 0.7746, 0.5572], ["Y", 0.1239, 0.0887, 0.8093], ["O", 0.5492, 0.358, 0.5484], ["O", 0.5921, 0.1389, 0.5584], ["Y", 0.2232, 0.2416, 0.9371], ["N", 0.9404, 0.1439, 0.7172], ["O", 0.573, 0.058, 0.4735], ["Y", 0.0117, 0.9906, 0.9339], ["Y", 0.7444, 0.1239, 0.7979], ["P", 0.8873, 0.9431, 0.8498], ["Y", 0.4369, 0.9331, 0.8156], ["O", 0.6694, 0.8557, 0.5604], ["O", 0.5447, 0.5103, 0.648], ["Y", 0.852, 0.5568, 0.666], ["O", 0.5138, 0.7336, 0.6462], ["N", 0.8257, 0.5193, 0.5136], ["Y", 0.1241, 0.1986, 0.5276], ["O", 0.4965, 0.5693, 0.8217], ["O", 0.1765, 0.6125, 0.8785], ["O", 0.7795, 0.3397, 0.779], ["O", 0.5132, 0.6162, 0.5738], ["O", 0.5588, 0.1944, 0.9607], ["P", 0.0085, 0.732, 0.6059], ["Y", 0.7874, 0.6577, 0.8895], ["Y", 0.1126, 0.773, 0.8483], ["O", 0.6687, 0.211, 0.7288], ["O", 0.3842, 0.8909, 0.5809], ["P", 0.5726, 0.6896, 0.817]]}, "structure_after_r2scan": {"lattice_angstrom": [[10.88, 0.0, 0.0], [0.0, 10.88, 0.0], [0.0, 0.0, 31.307]], "sites_fractional": [["Si", 0.0105, 0.0197, 0.4342], ["Si", 0.2081, 0.2387, 0.4353], ["Si", 0.9857, 0.4846, 0.4293], ["Si", 0.2756, 0.7845, 0.4413], ["Si", 0.4897, 0.9875, 0.4372], ["Si", 0.7707, 0.2793, 0.4334], ["Si", 0.509, 0.5218, 0.4339], ["Si", 0.7153, 0.7257, 0.4355], ["Si", 0.1192, 0.3738, 0.3863], ["Si", 0.3725, 0.1328, 0.3967], ["Si", 0.1288, 0.8792, 0.3936], ["Si", 0.3692, 0.6347, 0.3933], ["Si", 0.6212, 0.3799, 0.392], ["Si", 0.8692, 0.1264, 0.392], ["Si", 0.6199, 0.8754, 0.3918], ["Si", 0.869, 0.6299, 0.3918], ["Si", 0.9942, 0.2462, 0.3458], ["Si", 0.2524, 0.0044, 0.3492], ["Si", 0.001, 0.754, 0.349], ["Si", 0.2525, 0.5027, 0.3479], ["Si", 0.497, 0.2508, 0.3491], ["Si", 0.7487, 0.9977, 0.3482], ["Si", 0.4978, 0.75, 0.3474], ["Si", 0.7496, 0.5004, 0.3474], ["Si", 0.125, 0.125, 0.3041], ["Si", 0.375, 0.375, 0.3041], ["Si", 0.125, 0.625, 0.3041], ["Si", 0.375, 0.875, 0.3041], ["Si", 0.625, 0.125, 0.3041], ["Si", 0.875, 0.375, 0.3041], ["Si", 0.625, 0.625, 0.3041], ["Si", 0.875, 0.875, 0.3041], ["Si", 0.0, 0.0, 0.2606], ["Si", 0.25, 0.25, 0.2606], ["Si", 0.0, 0.5, 0.2606], ["Si", 0.25, 0.75, 0.2606], ["Si", 0.5, 0.0, 0.2606], ["Si", 0.75, 0.25, 0.2606], ["Si", 0.5, 0.5, 0.2606], ["Si", 0.75, 0.75, 0.2606], ["Si", 0.125, 0.375, 0.2172], ["Si", 0.375, 0.125, 0.2172], ["Si", 0.125, 0.875, 0.2172], ["Si", 0.375, 0.625, 0.2172], ["Si", 0.625, 0.375, 0.2172], ["Si", 0.875, 0.125, 0.2172], ["Si", 0.625, 0.875, 0.2172], ["Si", 0.875, 0.625, 0.2172], ["Si", 0.0, 0.25, 0.1738], ["Si", 0.25, 0.0, 0.1738], ["Si", 0.0, 0.75, 0.1738], ["Si", 0.25, 0.5, 0.1738], ["Si", 0.5, 0.25, 0.1738], ["Si", 0.75, 0.0, 0.1738], ["Si", 0.5, 0.75, 0.1738], ["Si", 0.75, 0.5, 0.1738], ["Si", 0.125, 0.125, 0.1303], ["Si", 0.375, 0.375, 0.1303], ["Si", 0.125, 0.625, 0.1303], ["Si", 0.375, 0.875, 0.1303], ["Si", 0.625, 0.125, 0.1303], ["Si", 0.875, 0.375, 0.1303], ["Si", 0.625, 0.625, 0.1303], ["Si", 0.875, 0.875, 0.1303], ["Si", 0.0031, 0.0023, 0.0847], ["Si", 0.2533, 0.2422, 0.0855], ["Si", 0.0091, 0.4928, 0.0867], ["Si", 0.2492, 0.747, 0.0874], ["Si", 0.5051, 0.9941, 0.0856], ["Si", 0.7487, 0.2515, 0.0863], ["Si", 0.5072, 0.4973, 0.0868], ["Si", 0.7487, 0.7497, 0.0873], ["Si", 0.1236, 0.3585, 0.0399], ["Si", 0.3785, 0.1126, 0.0419], ["Si", 0.1337, 0.8733, 0.0421], ["Si", 0.3729, 0.6159, 0.0456], ["Si", 0.6354, 0.3822, 0.0403], ["Si", 0.8733, 0.1323, 0.0415], ["Si", 0.6282, 0.8684, 0.0391], ["Si", 0.8816, 0.6254, 0.0488], ["Si", 0.9633, 0.2719, 0.9903], ["Si", 0.2709, 0.9721, 0.9932], ["Si", 0.9849, 0.7613, 0.0037], ["Si", 0.2837, 0.4591, 0.0028], ["Si", 0.4989, 0.2528, 0.0029], ["Si", 0.7783, 0.9799, 0.9986], ["Si", 0.4701, 0.7603, 0.0025], ["Si", 0.79, 0.498, 0.9997], ["Y", 0.6756, 0.648, 0.5359], ["Y", 0.752, 0.9791, 0.5144], ["P", 0.6985, 0.3663, 0.7366], ["N", 0.9086, 0.5017, 0.8723], ["N", 0.157, 0.4089, 0.6407], ["O", 0.6102, 0.6245, 0.4546], ["O", 0.4885, 0.0929, 0.8596], ["O", 0.593, 0.0321, 0.7749], ["O", 0.735, 0.2655, 0.4867], ["O", 0.7643, 0.0195, 0.9488], ["N", 0.8991, 0.4097, 0.977], ["N", 0.1234, 0.2091, 0.6796], ["N", 0.1396, 0.0189, 0.7321], ["P", 0.0531, 0.1132, 0.7078], ["P", 0.8456, 0.3744, 0.5026], ["P", 0.2672, 0.9512, 0.7126], ["Y", 0.1014, 0.4712, 0.8274], ["N", 0.3832, 0.8899, 0.4567], ["O", 0.2641, 0.6044, 0.6307], ["O", 0.2923, 0.4586, 0.8244], ["Y", 0.9414, 0.2756, 0.8776], ["N", 0.933, 0.8318, 0.8748], ["Y", 0.77, 0.2129, 0.6594], ["O", 0.7423, 0.2484, 0.8602], ["Y", 0.672, 0.4335, 0.8337], ["O", 0.0706, 0.6747, 0.7941], ["O", 0.2315, 0.8119, 0.7071], ["O", 0.4337, 0.4569, 0.4727], ["Y", 0.5454, 0.6349, 0.7211], ["O", 0.098, 0.9878, 0.5402], ["N", 0.2036, 0.0267, 0.9492], ["O", 0.7408, 0.6921, 0.7149], ["N", 0.5736, 0.4976, 0.9049], ["O", 0.4009, 0.2693, 0.712], ["P", 0.1559, 0.5304, 0.611], ["Y", 0.7232, 0.8906, 0.6196], ["Y", 0.365, 0.4067, 0.6655], ["O", 0.1106, 0.1272, 0.4539], ["O", 0.7702, 0.7742, 0.4816], ["O", 0.8879, 0.7727, 0.6388], ["O", 0.7575, 0.9965, 0.8535], ["Y", 0.1632, 0.618, 0.7334], ["N", 0.7186, 0.6578, 0.8212], ["O", 0.8973, 0.8832, 0.991], ["N", 0.5925, 0.4531, 0.7526], ["O", 0.4561, 0.2827, 0.615], ["Y", 0.2953, 0.8111, 0.6346], ["O", 0.1397, 0.2085, 0.5978], ["N", 0.6214, 0.0513, 0.6512], ["O", 0.3783, 0.3432, 0.9892], ["O", 0.0221, 0.2784, 0.8069], ["P", 0.5678, 0.2945, 0.5832], ["Y", 0.2953, 0.9235, 0.5226], ["O", 0.9455, 0.2937, 0.6326], ["N", 0.8792, 0.0038, 0.5785], ["N", 0.8836, 0.3806, 0.4497], ["N", 0.0905, 0.8633, 0.6111], ["O", 0.6846, 0.3221, 0.6069], ["O", 0.1254, 0.359, 0.8908], ["O", 0.3613, 0.966, 0.7491], ["O", 0.8954, 0.9239, 0.797], ["N", 0.3721, 0.2787, 0.892], ["Y", 0.506, 0.0943, 0.7146], ["O", 0.967, 0.5799, 0.7227], ["O", 0.6924, 0.6544, 0.6138], ["N", 0.9876, 0.061, 0.8594], ["O", 0.5091, 0.3013, 0.8238], ["O", 0.0584, 0.547, 0.4696], ["O", 0.2455, 0.4942, 0.9541], ["Y", 0.4445, 0.0706, 0.6125], ["Y", 0.4728, 0.2347, 0.4994], ["Y", 0.3835, 0.3883, 0.7701], ["O", 0.3582, 0.5449, 0.7201], ["O", 0.1529, 0.4325, 0.7545], ["Y", 0.648, 0.1234, 0.9049], ["O", 0.9395, 0.9496, 0.4733], ["Y", 0.3552, 0.4924, 0.8861], ["O", 0.54, 0.7928, 0.8561], ["N", 0.0294, 0.6064, 0.6192], ["N", 0.0018, 0.1969, 0.9451], ["N", 0.3307, 0.9974, 0.6699], ["O", 0.1812, 0.5035, 0.5634], ["N", 0.7317, 0.6071, 0.9626], ["O", 0.3236, 0.1243, 0.5255], ["O", 0.3777, 0.8639, 0.9833], ["O", 0.523, 0.7509, 0.7798], ["O", 0.2423, 0.9262, 0.828], ["Y", 0.9756, 0.355, 0.7401], ["O", 0.5011, 0.6725, 0.9578], ["P", 0.0022, 0.9292, 0.5716], ["Y", 0.0528, 0.5212, 0.9297], ["O", 0.015, 0.7033, 0.9573], ["P", 0.5512, 0.6369, 0.6213], ["P", 0.0839, 0.2788, 0.6355], ["O", 0.2293, 0.3159, 0.4803], ["Y", 0.996, 0.7396, 0.4878], ["N", 0.2097, 0.7387, 0.489], ["P", 0.4176, 0.218, 0.8502], ["Y", 0.2463, 0.5293, 0.4977], ["Y", 0.8634, 0.7146, 0.7704], ["P", 0.6027, 0.5802, 0.9427], ["O", 0.3211, 0.1822, 0.8143], ["O", 0.9451, 0.2947, 0.5236], ["N", 0.7881, 0.3977, 0.6979], ["N", 0.9592, 0.7786, 0.5569], ["Y", 0.1374, 0.0917, 0.8084], ["O", 0.5316, 0.3802, 0.5469], ["O", 0.5714, 0.164, 0.5606], ["Y", 0.2219, 0.2351, 0.9388], ["N", 0.9186, 0.1395, 0.7222], ["O", 0.5716, 0.0555, 0.4753], ["Y", 0.0048, 0.9962, 0.9338], ["Y", 0.7573, 0.1206, 0.7907], ["P", 0.8932, 0.9501, 0.8476], ["Y", 0.447, 0.9378, 0.8137], ["O", 0.6639, 0.8569, 0.5552], ["O", 0.5338, 0.5253, 0.651], ["Y", 0.8417, 0.5794, 0.6685], ["O", 0.5056, 0.7477, 0.6488], ["N", 0.8006, 0.4973, 0.5213], ["Y", 0.1233, 0.1958, 0.5298], ["O", 0.5018, 0.5735, 0.8305], ["O", 0.1791, 0.6131, 0.8799], ["O", 0.7862, 0.341, 0.7778], ["O", 0.4958, 0.6298, 0.5769], ["O", 0.5633, 0.1944, 0.9618], ["P", 0.9956, 0.7453, 0.6074], ["Y", 0.8118, 0.6675, 0.8885], ["Y", 0.1269, 0.779, 0.8504], ["O", 0.6617, 0.2266, 0.727], ["O", 0.3776, 0.9043, 0.5827], ["P", 0.5742, 0.6938, 0.8229]]}, "definitions": "The barrier for holes is the channel's valence edge less the insulator's, and that for electrons is the insulator's conduction edge less the channel's. By our own rule, the glass's valence edge passes over one filled level for every 20 anions, which in oxides usually puts it 0.2 to 0.7 eV under the highest, and with nitrogen can put it further. Its conduction edge passes over up to as many empty levels that are spread over fewer than ten atoms.", "notes_on_the_results": {"why_null": "Most of this design's stacks have no gap, so charge can cross their interfaces and pin the line-up. The mean barriers are left null, as are those of each stack with no gap."}, "run_times": ["r²SCAN and HSE06 on the channel's crystal in our DFT code (8 atoms): 26 s on 16 vCPUs (Intel Xeon).", "melt, quench and vibrations of the glass with PET-MAD, 6 runs (103 atoms): 1,286 to 2,387 s each on 4 vCPUs (AMD EPYC, Intel Xeon).", "r²SCAN relaxation of the glass in our DFT code, 6 runs (103 atoms): 112 to 342 s each on 16 vCPUs (AMD EPYC, Intel Xeon).", "levels of the glass in our DFT code, once with HSE06 and twice with dielectric-dependent PBE0, 6 runs (103 atoms): 266 to 451 s each on 16 vCPUs (AMD EPYC, Intel Xeon).", "melt and quench of the insulator on the channel with PET-MAD, 10 runs (220 atoms): 502 to 1,107 s each on 16 vCPUs (AMD EPYC, Intel Xeon).", "r²SCAN relaxation of the stack in our DFT code, 10 runs (220 atoms): 99 to 355 s each on 16 vCPUs (AMD EPYC, Intel Xeon)."]}